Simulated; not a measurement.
{"formula": "Hf2Ta5Fe6", "space_group": "R-3m", "property": "magnetic moments under pressure", "method": {"name": "r²SCAN, from cells of slightly less and more volume with the shape and atoms relaxed, at 0 K", "program": "dft", "known_error": "In our tests of r²SCAN on three strongly magnetic metals, the net moment's fall with pressure was within 12% of the measured one in two of them, but three times too small in YFe₂, and in 29 crystals whose d ln m/d ln V was 1 or more, another meta-GGA found no magnetic order in half, and typically differed by a factor of two in the rest."}, "notes": ["The values leave out spin–orbit coupling.", "The remaining notes are on the crystal's structure and ground state.", "r²SCAN puts the magnetic metals Cr, Fe and Co too low in energy beside many of their compounds, so one that has been made can seem unstable, most of all where that element is among its competing phases.", "r²SCAN can give a metal moments that are too large, or that the real one lacks, and can choose the wrong order."], "structure": {"cell": {"a": 4.979, "c": 27.676}, "sites": [["Hf", "6c", 0, 0, 0.3519], ["Ta", "3a", 0, 0, 0], ["Ta", "6c", 0, 0, 0.1672], ["Ta", "6c", 0, 0, 0.4543], ["Fe", "18h", 0.164, 0.836, 0.7445]], "relaxed_in": "r²SCAN", "starting_structure": "a calculated one, made by putting other elements into a structure from the Materials Project or the Crystallography Open Database and relaxing it with the learned potential PET-OMat"}, "values": {"log_moment_slope_with_log_volume": 1.97, "hydrostatic_bulk_modulus_GPa": 172}, "ground_state": {"method": "r²SCAN", "program": "dft", "energy_above_hull_meV_per_atom": 55, "magnetic_order": "antiferromagnetic"}, "notes_on_the_results": {"notes": ["With 2% less and more volume (steps of 0.02 in ln V), and the shape and atoms relaxed, in the same magnetic order, the pressure changes by +3.58 and −3.31 GPa, which is a bulk modulus of 172 GPa. Each 1% of volume changes a by 0.33% and c by 0.34%.", "The integral of the spin density's size, which is 1.29 μB per atom, changes by −4.04% when squeezed and by +3.84% when stretched, so d ln m/d ln V is 1.97."]}, "run_times": {"this_property": ["r²SCAN relaxation in a fixed cell, 5 runs (26 atoms, 256 k-points, spin-polarised): from 2.0 min (3 steps) to 3.1 min (4 steps) on 16 vCPUs (Intel Xeon), summing to 13 min."]}}